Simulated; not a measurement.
{"formula": "Sn2Se3S", "space_group": "Pmn2_1", "property": "relaxed structure and formation energy", "method": {"name": "r²SCAN+rVV10", "program": "dft", "known_error": "On layered crystals in our tests, it missed measured formation enthalpies by 0.08 eV per atom and volumes by 1.9% on average. Its competing phases and elements may have used any of our builds. Put on one zero, their energies agreed within 0.13 meV per atom in nine of ten, but about one magnetic run in fifty ended in another state."}, "notes": ["The values with spin–orbit coupling rest on a further run, with no atom moved. All the others leave it out.", "The hull is built from a list of measured and predicted phases of these elements, in the same method. Most of those were relaxed by a learned potential and then loosely by DFT, which in a few left the potential's cell as it was.", "A label such as Sn1 counts that element's sites, in the structure's order.", "The formation energy is relative to grey Sn, trigonal Se and orthorhombic S₈."], "caution": "Some of these results are doubtful; see the notes after them.", "structure": {"cell": {"a": 3.785, "b": 6.55, "c": 12.393}, "sites": [["Sn", "2a", 0, 0.0819, 0], ["Sn", "2a", 0, 0.4143, 0.4991], ["Se", "2a", 0, 0.0816, 0.3717], ["Se", "2a", 0, 0.4158, 0.8719], ["Se", "2a", 0, 0.7491, 0.6283], ["S", "2a", 0, 0.7506, 0.1151]], "relaxed_in": "r²SCAN+rVV10", "before_relaxation": {"source": "a calculated one from the Open Quantum Materials Database", "space_group": "Pmn2_1", "cell": {"a": 3.823, "b": 6.627, "c": 13.587}, "sites": [["Sn", "2a", 0, 0.0276, 0], ["Sn", "2a", 0, 0.4686, 0.5], ["Se", "2a", 0, 0.1366, 0.3812], ["Se", "2a", 0, 0.3627, 0.8819], ["Se", "2a", 0, 0.8041, 0.6193], ["S", "2a", 0, 0.6968, 0.1063]]}}, "values": {"formation_energy_eV_per_atom": -0.456, "energy_above_hull_meV_per_atom": 7, "cohesive_energy_eV_per_atom": 3.47, "band_gap_eV": 0.86, "gap_is_direct": false, "least_direct_gap_eV": 0.94, "density_g_per_cm3": 5.47, "volume_Å3_per_atom": 25.61, "magnetic_order": "none", "formation_energy_with_spin_orbit_eV_per_atom": -0.451, "band_gap_with_spin_orbit_eV": 0.81, "least_direct_gap_with_spin_orbit_eV": 0.87, "dimensions_of_bonding": 2, "is_polar": true, "nearest_neighbours_Å": {"Sn–S": 2.6, "Sn–Se": 2.69}, "neighbours": {"Sn1": "1 S at 2.60 Å and 5 Se (2 at 2.69, 1 at 2.70 and 2 at 2.71 Å) [SnSSe₅ octahedron]", "Sn2": "2 S at 2.61 Å and 4 Se (1 at 2.69, 2 at 2.70 and 1 at 2.71 Å) [SnS₂Se₄ octahedron]", "Se1": "3 Sn at 2.69 Å", "Se2": "3 Sn at 2.70 Å", "Se3": "3 Sn at 2.71 Å", "S": "3 Sn (1 at 2.60 and 2 at 2.61 Å)"}, "shortest_distances_of_other_pairs_Å": {"Sn–Sn": 3.76}, "lowest_mixture_of_other_formulas": [{"formula": "SnSe2", "space_group": "P-3m1", "share_of_atoms": 0.75, "formation_energy_eV_per_atom": -0.443, "structure_is_from": "the Materials Project"}, {"formula": "SnS2", "space_group": "P-3m1", "share_of_atoms": 0.25, "formation_energy_eV_per_atom": -0.521, "structure_is_from": "the Materials Project"}], "energy_above_that_mixture_meV_per_atom": 7}, "notes_on_the_results": {"notes": ["DFT reaches this structure both by itself and after a learned potential has taken the relaxation's first steps. No distortion of lower symmetry was looked for, except any that an order of spins or orbitals brings, so the crystal may be unstable against one.", "Through its 5 Se and 1 S, Sn1 shares edges with 6 Sn. Through its 4 Se and 2 S, Sn2 shares edges with 6 Sn.", "The strongest bonds, judged by their lengths, form layers, and the shortest contact between those is Se–Se at 3.73 Å.", "Another structure of this formula, one from OQMD in space group P-1, lies 3 meV per atom above the crystal, which counts as a tie, and has nearly the same volume.", "No moments survive from a start with parallel spins.", "The band gap is indirect, from a point near k = (0, 0.33, 0) to the zone-boundary point k = (0.5, 0.5, 0). The least direct gap lies at Γ. Here k is in the reciprocal axes of the conventional cell.", "At its size, the gap in r²SCAN+rVV10 is typically 20 to 40% too narrow, by our tests, and can be under half the real one."]}, "run_times": {"relaxation_and_ground_state": ["The learned potential PET-MAD, first guess at the structure, which DFT may not use (12 atoms): 14 s on 4 vCPUs (AMD EPYC).", "r²SCAN+rVV10 single point, 3 runs (12 atoms): from 16 s (48 k-points) to 26 s (30 k-points, spin-polarised) on 4 vCPUs (AMD EPYC), summing to 66 s.", "r²SCAN+rVV10 relaxation, 2 runs (12 atoms): 14 s (112 k-points, 2 steps) and 17 s (64 k-points, 7 steps) on 16 vCPUs (AMD EPYC).", "r²SCAN+rVV10 relaxation, 3 runs (12 atoms): from 15 s (30 k-points, 2 steps) to 27 s (30 k-points, 5 steps) on 4 vCPUs (AMD EPYC), summing to 67 s.", "r²SCAN+rVV10 single point with band energies (12 atoms, 72 k-points, bands at 99 k-points): 32 s on 16 vCPUs (AMD EPYC).", "r²SCAN+rVV10 single point with band energies (12 atoms, 72 k-points, bands at 15 k-points): 20 s on 4 vCPUs (AMD EPYC).", "r²SCAN+rVV10+SOC single point with band energies (12 atoms, 48 k-points, bands at 13 k-points): 23 s on 16 vCPUs (AMD EPYC).", "Together these used 34 vCPU-minutes."]}}